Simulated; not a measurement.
{"formula": "Cs4KAu5", "space_group": "P4/mmm", "property": "relaxed structure and formation energy", "method": {"name": "r²SCAN", "program": "our DFT code", "known_error": "On alloys and other crystals with few anions or none in our tests, it missed measured formation enthalpies by 0.05 eV per atom and volumes by 1.5% on average. Its competing phases and elements may have used any of our builds. Put on one zero, their energies agreed within 0.13 meV per atom in nine of ten, but about one magnetic run in fifty ended in another state."}, "notes": ["A learned potential took the relaxation's first steps, and DFT finished it. No distortion of lower symmetry was looked for, except any that an order of spins or orbitals brings, so the crystal may be unstable against one.", "The values with spin–orbit coupling rest on a further run, with no atom moved. All the others leave it out. In our tests on six compounds, our DFT code and VASP differed by 0.01 eV per atom on average in the coupling's effect on the formation energy.", "The hull is built from a list of measured and predicted phases of these elements, in the same method. Most of those were relaxed by a learned potential and then loosely by DFT, which in a few left the potential's cell as it was.", "In our tests the cohesive energies of 22 transition metals missed by 0.4 eV per atom on average, and a compound carries its elements' errors in proportion.", "A label such as Cs1 counts that element's sites, in the structure's order.", "The formation energy is relative to bcc Cs, bcc K and fcc Au.", "Our list of phases has no other structure of this formula, so none was compared.", "In an intermetallic compound, boride, carbide or silicide of a transition metal, the gap in r²SCAN can be too wide as well as too narrow."], "values": {"formation_energy_eV_per_atom": -0.349, "energy_above_hull_meV_per_atom": 12, "cohesive_energy_eV_per_atom": 2.42, "band_gap_eV": 0.74, "gap_is_direct": false, "least_direct_gap_eV": 1.49, "density_g_per_cm3": 6.96, "volume_Å3_per_atom": 37.12, "magnetic_order": "none", "formation_energy_with_spin_orbit_eV_per_atom": -0.29, "band_gap_with_spin_orbit_eV": 0.71, "least_direct_gap_with_spin_orbit_eV": 1.16, "dimensions_of_bonding": 3, "is_polar": false, "nearest_neighbours_Å": {"Au–Au": 3.09, "K–Au": 3.36, "Cs–Au": 3.69}, "neighbours": {"Cs1": "8 Au (4 at 3.69 and 4 at 3.81 Å), 1 K at 3.90 Å and 5 Cs (4 at 4.23 and 1 at 4.33 Å)", "Cs2": "8 Au at 3.69 Å and 6 Cs (4 at 4.23, 1 at 4.32 and 1 at 4.33 Å)", "K": "8 Au at 3.36 Å and 2 Cs at 3.90 Å", "Au1": "8 Cs at 3.69 Å", "Au2": "1 Au at 3.09 Å, 4 K at 3.36 Å and 4 Cs at 3.81 Å", "Au3": "8 Cs at 3.69 Å"}, "lowest_mixture_of_other_formulas": [{"formula": "CsAu", "space_group": "Cmcm", "share_of_atoms": 0.72, "formation_energy_eV_per_atom": -0.366, "structure_is_from": "Alexandria"}, {"formula": "Cs2K3Au4", "space_group": "P2_1/c", "share_of_atoms": 0.18, "formation_energy_eV_per_atom": -0.335, "structure_is_from": "Alexandria"}, {"formula": "K2Au3", "space_group": "Immm", "share_of_atoms": 0.1, "formation_energy_eV_per_atom": -0.369, "structure_is_from": "the Materials Project"}], "energy_above_that_mixture_meV_per_atom": 12}, "structure": {"cell": {"a": 4.226, "c": 20.787}, "sites": [["Cs", "2g", 0, 0, 0.1878], ["Cs", "2g", 0, 0, 0.3961], ["K", "1a", 0, 0, 0], ["Au", "1d", 0.5, 0.5, 0.5], ["Au", "2h", 0.5, 0.5, 0.0744], ["Au", "2h", 0.5, 0.5, 0.2922]], "relaxed_in": "r²SCAN", "before_relaxation": {"source": "a calculated one from the Alexandria database", "space_group": "P4/mmm", "cell": {"a": 4.297, "c": 21.153}, "sites": [["Cs", "2g", 0, 0, 0.1887], ["Cs", "2g", 0, 0, 0.3964], ["K", "1a", 0, 0, 0], ["Au", "1d", 0.5, 0.5, 0.5], ["Au", "2h", 0.5, 0.5, 0.0765], ["Au", "2h", 0.5, 0.5, 0.2927]]}}, "notes_on_the_results": {"notes": ["The CsAu in the mixture lies 6 meV per atom below a measured form, which is in space group Pm-3m (COD 1517937).", "The relaxed crystal is itself among the listed phases, one from Alexandria.", "No moments survive from a start with parallel spins.", "The band gap is indirect, from A to X. The least direct gap lies at X."]}, "run_times": {"relaxation_and_ground_state": ["The learned potential PET-MAD, first guess at the structure, which DFT may not use (10 atoms): 10 s on 4 vCPUs (Intel Xeon).", "Our DFT code, r²SCAN single point, 3 runs (10 atoms): from 11 s (32 k-points, spin-polarised) to 24 s (256 k-points) on 4 vCPUs (Intel Xeon), summing to 50 s.", "Our DFT code, r²SCAN relaxation (10 atoms, 50 k-points, 6 steps): 22 s on 4 vCPUs (Intel Xeon).", "Our DFT code, r²SCAN relaxation (10 atoms, 98 k-points, 2 steps): 12 s on 16 vCPUs (Intel Xeon).", "Our DFT code, r²SCAN single point with band energies (10 atoms, 64 k-points, bands at 58 k-points): 9 s on 16 vCPUs (Intel Xeon).", "Our DFT code, r²SCAN single point with band energies, 2 runs (10 atoms, 64 k-points): 11 s (bands at 24 k-points) and 13 s (bands at 20 k-points) on 4 vCPUs (Intel Xeon).", "Our DFT code, r²SCAN+SOC single point with band energies (10 atoms, 36 k-points, bands at 11 k-points): 9 s on 16 vCPUs (Intel Xeon).", "Together these used 15 vCPU-minutes."]}}